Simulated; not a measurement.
{"material": "amorphous Sc₂O₃", "defect": "Zr in place of Sc", "method": "These results are calculated by density functional theory, in the hybrid HSE06 unless a key names another functional. The film is modelled by 6 periodic cells, with no surface, which were chosen from 11 for a low energy and a wide gap. First the learned potential PET-MAD-S 1.6 quenched them from the melt at about 300 K/ps, with springs to keep hot anions from pairing. r²SCAN then aged each by keeping whichever of over 100 local disturbances lowered it, and r²SCAN+rVV10 relaxed it to zero stress. Plain r²SCAN then relaxed its atoms once more. Each site is a random Sc atom of a cell. The film only relaxes about the defect, and isn't melted or annealed with it, so an impurity that was there during growth may be bonded otherwise. Our plane-wave PAW DFT code relaxed each charge at fixed volume and spin, first in r²SCAN (500 eV) from distorted starts and from the neighbouring charges' structures, and then in HSE06 (450 eV) from the best of those, at Γ. Spin–orbit coupling and zero-point motion are left out. Charged cells have Kumagai and Oba's correction, and vertical levels that of Gake et al., both in our own code, with the film's dielectric constants from perturbation theory in r²SCAN, at Γ in one to three of its cells.", "known_error": "In our tests, mostly on vacancies, H and main-group guests in oxides and nitrides, a site's thermodynamic level in HSE06 moved by 0.05 eV in VASP at the same structures (root mean square), by 0.2 in a cell four times as large, and by 0.2 with 60% more starts, which moved a mean of six sites by 0.1. Most hardly moved, and a few by 1 eV or more. Those starts moved HSE06's vertical levels by 0.4 eV, and formation energies in both HSE06 and r²SCAN by 0.2, apart from two sites in Si₃N₄. Where we compared them, HSE06's gaps of such cells lay from about 1.5 eV under measured ones (SiO₂ and AlN) to about 1 over (Nb₂O₅), so whether a level near an edge is in a real film's gap isn't settled.", "check_against_measurements": "In HSE06, eleven vertical levels in amorphous oxides were 0.9 eV from measured absorption, photoemission and detrapping energies (root mean square), which misses our bar of 0.6, though an absorption also has the attraction that these leave out. The error in a change was 1.2 eV, against 2.1 for predicting none. HSE06's thermodynamic levels in two silicate glasses failed against redox potentials in melts: under 80% of pairs were in order, and changes were worse than predicting none. A melt compensates each charge and these cells don't, and the errors follow the defect's charge, by about 1 eV for each unit.", "definitions": "A level is the Fermi level at which two relaxed charges are equal in energy, whatever barrier lies between them. A vertical level keeps the atoms of its first charge, and has no attraction between electron and hole. Each method's edges are its own highest filled and lowest empty levels of the same cell with nothing added. They can be tail states, and they and the film's own traps can lie on the miscoordinated atoms that a fast quench leaves. U is the level at which a charge gains an electron less that at which it loses one. It is given only at sites where every carrier is on or beside the defect, and the spin on the Zr changes in both steps with no bond between anions made or broken, so its mean needn't be the difference of the mean levels. A carrier counts as spread if under about half of it lies in a sphere of 15 atoms' volume. So small a cell can't hold a shallow, hydrogen-like state. A state with no unpaired electron is spin-restricted. Each method has its own state of each charge, which is the lowest that it found, except that one with a spread carrier has to be 0.7 eV lower to count, and one with a carrier trapped elsewhere 0.5 eV. Charges that weren't tried can be lower, as the film itself can trap further carriers. A bond is any contact within 0.45 Å of the covalent radii's sum that no third atom bridges at over 80°. Formation energies have the Fermi level at the method's own valence edge, and exchange atoms with ω-Zr and hcp Sc. They leave out what the glass itself gained, where undoing the defect shows a gain. If the Zr held all the change, its formal valence would be the charge plus 3. An atom's spin or share is that in its Voronoi cell.", "charges_tried": ["+1", "0", "−1"], "site": "3 of 6", "place_angstrom": [9.41, 0.14, 3.63], "bonds_of_the_Sc_that_was_there_in_r2scan": "O at 2.00, O at 2.06, O at 2.08, O at 2.14, O at 2.19, O at 2.47 Å", "the_host_cells_atoms_by_number_of_bonds_in_r2scan": {"O": {"3": 7, "4": 50, "5": 6}, "Sc": {"5": 7, "6": 29, "7": 6}}, "structure_before_relaxing_made_from_the_r2scan_host": {"lattice_angstrom": [[10.972, 0.239, -0.041], [0.236, 10.695, 0.01], [-0.048, 0.009, 10.808]], "positions_angstrom": {"O1": [4.18, 3.76, 8.28], "O2": [5.96, 6.38, 5.42], "O3": [0.23, 6.99, 4.33], "O4": [0.62, 2.57, 6.99], "O5": [9.85, 4.39, 8.11], "O6": [0.27, 7.98, 7.55], "O7": [0.22, 4.17, 4.36], "O8": [7.71, 6.17, 3.17], "O9": [1.71, 3.65, 9.35], "O10": [9.76, 1.34, 1.84], "O11": [8.09, -0.69, 7.94], "O12": [7.61, 0.47, 4.57], "O13": [7.88, 9.4, 2.67], "O14": [1.5, 1.31, 2.19], "O15": [1.94, 10.64, 6.9], "O16": [4.22, 0.92, 4.02], "O17": [9.3, 4.05, 2.15], "O18": [-0.25, 9.26, 2.39], "O19": [7.07, 4.14, 0.46], "O20": [6.58, 1.28, 6.84], "O21": [6.93, 5.18, 7.94], "O22": [2.82, 6.62, 3.83], "O23": [0.93, 1.33, 10.35], "O24": [1.37, 5.54, 7.01], "O25": [4.03, 7.01, 0.28], "O26": [11.72, 9.63, -0.66], "O27": [4.0, 6.42, 8.24], "O28": [6.54, 8.11, 7.61], "O29": [1.69, 6.77, 1.56], "O30": [8.19, 8.28, 5.46], "O31": [10.54, 9.99, 5.22], "O32": [5.22, 7.27, 2.76], "O33": [5.82, 3.65, 5.78], "O34": [2.28, 9.43, 1.46], "O35": [6.67, 1.41, 1.3], "O36": [9.64, 6.09, 6.08], "O37": [5.17, 10.01, 1.73], "O38": [3.79, 4.3, 0.58], "O39": [10.69, 11.37, 8.3], "O40": [10.3, 1.82, 4.45], "O41": [3.21, 4.38, 5.56], "O42": [4.7, 4.45, 3.07], "O43": [3.5, 8.24, 6.4], "O44": [3.96, 1.74, 12.04], "O45": [5.71, 9.26, 9.97], "O46": [1.3, 6.37, 9.72], "O47": [8.92, 2.56, 9.82], "O48": [8.96, 7.36, 8.43], "O49": [3.56, 0.89, 9.41], "O50": [3.49, 1.9, 6.35], "O51": [9.5, 5.49, 10.38], "O52": [1.06, 3.85, 1.47], "O53": [8.34, 4.19, 4.85], "O54": [7.43, 7.45, 0.47], "O55": [6.28, 1.52, 9.4], "O56": [2.64, -1.31, 4.02], "O57": [9.92, 6.72, 1.88], "O58": [9.0, 9.52, 10.46], "O59": [2.86, 8.79, 9.02], "O60": [5.72, 9.3, 4.69], "O61": [5.0, 10.31, 7.2], "O62": [8.97, 2.26, 6.78], "O63": [6.28, 2.6, 3.51], "Sc64": [11.25, 5.75, 11.49], "Sc65": [3.24, 5.11, 9.64], "Sc66": [3.38, 10.79, 2.51], "Sc67": [5.12, 5.11, 7.04], "Sc68": [10.87, 2.71, 8.92], "Sc69": [2.15, 8.03, 10.79], "Sc70": [1.43, 8.18, 3.07], "Sc71": [5.54, 8.17, 0.94], "Sc72": [7.47, 2.34, 5.36], "Sc73": [6.38, 11.13, 3.12], "Sc74": [3.35, -0.17, 5.74], "Sc75": [2.03, 10.66, 8.92], "Sc76": [9.13, 8.59, 1.39], "Sc77": [4.24, 7.82, 4.6], "Sc78": [8.17, 4.42, 9.31], "Sc79": [-0.04, 2.64, 2.84], "Sc80": [10.2, 9.48, 8.8], "Sc81": [10.64, 6.22, 8.31], "Sc82": [-0.76, 7.9, 5.8], "Sc83": [5.21, 0.51, -0.06], "Sc84": [6.48, 4.84, 4.14], "Sc85": [7.56, 8.52, 9.39], "Sc86": [4.33, 2.88, 4.68], "Sc87": [2.22, 7.37, 7.64], "Sc88": [1.61, 5.48, 4.97], "Sc89": [9.98, 3.91, 6.11], "Sc90": [9.64, 5.66, 3.78], "Sc91": [8.02, 1.26, 8.33], "Sc92": [7.74, 6.69, 6.81], "Sc93": [11.11, 11.64, 6.27], "Sc94": [8.35, 2.48, 0.98], "Sc95": [6.69, -0.76, 6.32], "Sc96": [8.23, 5.66, 1.2], "Sc97": [5.38, 3.2, 1.54], "Sc98": [2.4, 3.46, 7.21], "Sc99": [3.68, 5.93, 2.04], "Sc100": [4.72, 8.59, 8.21], "Sc101": [2.25, 2.61, 11.27], "Sc102": [7.01, 8.0, 3.85], "Sc103": [4.85, 1.64, 7.94], "Sc104": [0.61, 10.67, 1.03], "Zr105": [9.41, 0.14, 3.63]}}, "gap_in_hse06_ev": 5.31, "gap_in_r2scan_ev": 3.99, "levels": [{"charges": "+1/0", "above_valence_edge_in_hse06_ev": 4.82, "below_conduction_edge_in_hse06_ev": 0.49, "above_valence_edge_in_r2scan_ev": 3.91}, {"charges": "0/−1", "above_valence_edge_in_hse06_ev": 4.97, "below_conduction_edge_in_hse06_ev": 0.34, "above_valence_edge_in_r2scan_ev": 3.6}], "vertical_levels": [{"from_charge": "0", "to_charge": "+1", "above_valence_edge_in_hse06_ev": 3.51, "below_conduction_edge_in_hse06_ev": 1.8}, {"from_charge": "−1", "to_charge": "0", "above_valence_edge_in_hse06_ev": 4.05, "below_conduction_edge_in_hse06_ev": 1.26}], "u_by_charge_in_hse06_ev": {"0": 0.14}, "states_in_hse06": [{"charge": "+1", "unpaired_electrons": 0, "lowest_of_the_charges_tried_at_fermi_levels": "below 4.82 eV", "formation_energy_in_r2scan_ev": -2.33, "correction_included_in_hse06_ev": 0.17, "bonds_of_the_added_Zr": "O at 1.99, O at 2.03, O at 2.05, O at 2.12, O at 2.16, O at 2.35 Å", "unpaired_electrons_tried_in_either_method": [0], "starts": {"HSE06": 1, "r²SCAN": 8}, "largest_force_ev_per_angstrom": 0.02, "relaxed_positions_of_atoms_that_moved_over_0.15_angstrom": {"O41": [3.08, 4.26, 5.43]}}, {"charge": "0", "unpaired_electrons": 1, "carriers": "on or beside the defect", "lowest_of_the_charges_tried_at_fermi_levels": "above 4.82 eV and below 4.97 eV", "formation_energy_in_r2scan_ev": 1.59, "bonds_of_the_added_Zr": "O at 2.05, O at 2.08, O at 2.12, O at 2.15, O at 2.18, O at 2.34 Å", "atoms_with_most_spin": [{"atom": "Zr105", "spin": 0.35}, {"atom": "Sc73", "spin": 0.2, "from_the_added_atom_angstrom": 3.1, "bonds": "O at 2.10, O at 2.12, O at 2.16, O at 2.19, O at 2.29, O at 2.32, O at 2.67 Å"}, {"atom": "Sc94", "spin": 0.1, "from_the_added_atom_angstrom": 3.5, "bonds": "O at 2.00, O at 2.02, O at 2.12, O at 2.16, O at 2.17 Å"}], "other_minima": [{"uncorrected_energy_over_this_in_hse06_ev": -0.24, "unpaired_electrons": 1, "carriers": "some trapped elsewhere in the film"}], "unpaired_electrons_tried_in_either_method": [1], "starts": {"HSE06": 3, "r²SCAN": 9}, "largest_force_ev_per_angstrom": 0.025, "relaxed_positions_of_atoms_that_moved_over_0.15_angstrom": {"O12": [7.58, 0.41, 4.72], "O41": [3.02, 4.21, 5.38]}}, {"charge": "−1", "unpaired_electrons": 0, "carriers": "on or beside the defect", "lowest_of_the_charges_tried_at_fermi_levels": "above 4.97 eV", "formation_energy_in_r2scan_ev": 5.19, "correction_included_in_hse06_ev": -0.02, "bonds_of_the_added_Zr": "O at 2.05, O at 2.14, O at 2.15, O at 2.17, O at 2.18, O at 2.39 Å", "other_minima": [{"uncorrected_energy_over_this_in_hse06_ev": -0.45, "unpaired_electrons": 2, "carriers": "some trapped elsewhere in the film"}, {"uncorrected_energy_over_this_in_hse06_ev": -0.16, "unpaired_electrons": 2, "carriers": "some trapped elsewhere in the film"}], "unpaired_electrons_tried_in_either_method": [0, 2], "starts": {"HSE06": 3, "r²SCAN": 14}, "largest_force_ev_per_angstrom": 0.044, "relaxed_positions_of_atoms_that_moved_over_0.15_angstrom": {"O10": [9.96, 1.4, 1.75], "O12": [7.59, 0.38, 4.74], "O31": [10.38, 10.04, 5.29], "O35": [6.55, 1.52, 1.17], "O41": [3.01, 4.22, 5.38], "Sc73": [6.62, 11.24, 3.0], "Sc94": [8.33, 2.45, 1.23], "Zr105": [9.35, 0.26, 3.51]}}]}